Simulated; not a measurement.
{"formula": "Sc2Te3", "space_group": "P2_1/m", "property": "Seebeck coefficient against doping and temperature", "of": {"carriers": "holes"}, "method": {"name": "Boltzmann equation at a constant relaxation time, on r²SCAN's bands with spin–orbit coupling and without rVV10", "program": "The DFT code and BoltzTraP2 26.3.1", "known_error": "In our tests on 18 doped crystals with gaps under 1 eV in r²SCAN, it missed 76 measured coefficients by 24 μV/K in the median, and nine in ten by under 100. Our checks add no k-points between the lines that a note describes, so a value can occasionally be off by several times what they show, above all where many bands cross near an edge, as in a supercell."}, "notes": ["The undoped values hang on the gap, and the coefficient above all on the assumption that electrons and holes have the same relaxation time.", "Each mass is that of one parabolic band with as many holes and the same conductivity or Seebeck coefficient. Those are of the holes alone, and count the undoped crystal's own among them.", "The values without an axis are for grains of all orientations side by side. In so low a symmetry the axes are the conductivity's principal ones, which are found anew at each doping and temperature.", "While one sign of carrier conducts, the coefficient depends on how the relaxation time changes with energy, and not on its length. The second set of values has scattering in proportion to the density of states, which in doped crystals missed measurements by more, nearly always falling short, and sometimes had the wrong sign.", "The highest power factor is sought among the dopings of 10¹⁷ to 10²¹ per cm³ that give the coefficient the carriers' own sign, and leave the Fermi level within 0.5 eV of the gap.", "Doping only moves the Fermi level in the static crystal's bands, which is crude at 10²¹ per cm³. Phonon drag and polarons are left out, and whether the crystal can be so doped or so heated isn't calculated.", "The remaining notes are on the crystal's structure and ground state.", "The ground state's two gaps alone don't show whether spin–orbit coupling has inverted the bands.", "With spin–orbit coupling a gap in r²SCAN+rVV10 is usually too narrow, unless the bands are inverted, so it needn't be nearer the real one than the gap without."], "caution": "Some of these results are doubtful; see the notes after them.", "structure": {"cell": {"a": 7.201, "b": 4.113, "c": 10.368, "beta": 102.78}, "sites": [["Sc", "2e", 0.1324, 0.25, 0.1464], ["Sc", "2e", 0.2701, 0.25, 0.5102], ["Te", "2e", 0.5217, 0.25, 0.3256], ["Te", "2e", 0.748, 0.25, 0.0043], ["Te", "2e", 0.9657, 0.25, 0.6608]], "relaxed_in": "r²SCAN+rVV10", "starting_structure": "a calculated one from the Alexandria database"}, "values": {"net_doping_per_cm3": [1e+18, 1e+19, 1e+20, 1e+21], "seebeck_coefficient_microvolt_per_K": {"300 K": [329, 192, 79, null], "600 K": [79, 184, 137, null], "900 K": [52, 83, 158, 51]}, "seebeck_coefficient_with_scattering_by_density_of_states_microvolt_per_K": {"300 K": [258, 96, 44, null], "600 K": [196, 173, 79, null], "900 K": [155, 153, 106, -1]}, "seebeck_coefficient_by_axis_microvolt_per_K": {"best conducting": {"300 K": [308, 166, 78, null], "600 K": [19, 144, 137, null], "900 K": [-18, 18, 166, 48]}, "second": {"300 K": [341, 205, 77, null], "600 K": [32, 194, 134, null], "900 K": [17, 59, 147, 62]}, "third": {"300 K": [351, 219, 81, null], "600 K": [251, 223, 140, null], "900 K": [221, 211, 159, 42]}}, "conductivity_over_relaxation_time_1e18_per_ohm_m_s": {"300 K": [0.097, 0.82, 6.9, null], "600 K": [0.8, 1.1, 6.6, null], "900 K": [2.9, 3.0, 6.7, 40]}, "conductivity_over_relaxation_time_by_axis_1e18_per_ohm_m_s": {"best conducting": {"300 K": [0.13, 1.0, 8.0, null], "600 K": [0.94, 1.2, 7.5, null], "900 K": [3.4, 3.5, 7.4, 44]}, "second": {"300 K": [0.097, 0.86, 6.8, null], "600 K": [0.88, 1.2, 6.6, null], "900 K": [3.2, 3.3, 6.8, 43]}, "third": {"300 K": [0.064, 0.59, 6.1, null], "600 K": [0.57, 0.9, 5.8, null], "900 K": [2.1, 2.3, 5.8, 33]}}, "undoped_seebeck_coefficient_microvolt_per_K": {"300 K": 122, "600 K": 61, "900 K": 49}, "undoped_seebeck_coefficient_with_scattering_by_density_of_states_microvolt_per_K": {"300 K": 351, "600 K": 197, "900 K": 156}, "undoped_seebeck_coefficient_by_axis_microvolt_per_K": {"best conducting": {"300 K": 145, "600 K": -1, "900 K": -22}, "second": {"300 K": -3, "600 K": 7, "900 K": 12}, "third": {"300 K": 300, "600 K": 253, "900 K": 222}}, "undoped_conductivity_over_relaxation_time_1e18_per_ohm_m_s": {"300 K": 0.032, "600 K": 0.78, "900 K": 2.9}, "undoped_conductivity_over_relaxation_time_by_axis_1e18_per_ohm_m_s": {"best conducting": {"300 K": 0.042, "600 K": 0.93, "900 K": 3.4}, "second": {"300 K": 0.035, "600 K": 0.87, "900 K": 3.2}, "third": {"300 K": 0.02, "600 K": 0.55, "900 K": 2.1}}, "undoped_carriers_of_each_sign_per_cm3": {"300 K": 2.5e+17, "600 K": 7.2e+18, "900 K": 3e+19}, "fermi_level_below_the_valence_band_top_eV": {"300 K": [-0.03, 0.04, 0.16, null], "600 K": [-0.04, 0.0, 0.14, null], "900 K": [-0.01, 0.0, 0.11, 0.49]}, "conductivity_mass_in_electron_masses": {"300 K": [0.31, 0.34, 0.41, null], "600 K": [0.38, 0.39, 0.43, null], "900 K": [0.44, 0.44, 0.46, 0.71]}, "seebeck_mass_in_electron_masses": {"300 K": [0.35, 0.42, 0.59, null], "600 K": [0.51, 0.52, 0.59, null], "900 K": [0.57, 0.57, 0.59, 0.58]}, "highest_power_factor_over_relaxation_time_1e10_W_per_m_K2_s": {"300 K": 4.6, "600 K": 12, "900 K": 20}, "doping_at_that_power_factor_per_cm3": {"300 K": 6e+19, "600 K": 1e+20, "900 K": 2e+20}, "seebeck_coefficient_at_that_power_factor_microvolt_per_K": {"300 K": 104, "600 K": 128, "900 K": 125}, "gap_of_these_bands_eV": 0.21}, "ground_state": {"method": "r²SCAN+rVV10", "program": "dft", "energy_above_hull_meV_per_atom": 15, "magnetic_order": "none"}, "notes_on_the_results": {"notes": ["The undoped crystal's own electrons and holes change the coefficient by 10 μV/K or more up to 10¹⁸ per cm³ at 300 K, up to 10¹⁹ at 600 K and up to 10²⁰ at 900 K, and the second set's often at heavier doping and lower temperature too. Those values hang on the gap, and on giving electrons and holes the same relaxation time. r²SCAN usually makes a gap too narrow. HSE06 gives these bands a gap of 0.56 eV.", "The bands have a gap of 0.21 eV, against a gap of 0.48 eV without spin–orbit coupling.", "Within 0.3 eV of their top, the valence bands have maxima at Γ (one valley) and at Γ (one valley, 0.07 eV lower).", "The sums count the calculated bands' states within 1.2 eV of the band edges, with BoltzTraP2's limit on the Fermi function's argument (fd._FD_XMAX) set to 60. For the second set, our script finds the mean squared velocity at each energy in bins of 0.005 meV, on up to eight randomly shifted k-meshes.", "BoltzTraP2 interpolated the bands from 1,409 k-points that symmetry leaves distinct, and misses further points near the edges by about 1 meV. The crystal's lattice planes lie up to 10.1 Å apart, so each k-point near a band edge was put on a line of 16 across the zone, at right angles to those planes. As a check, the sums were repeated with lines of half as many, and with a Fourier series that is smoother from one line to the next, and on a coarser mesh of the interpolated bands, each time with other random shifts. That changes the given tables of Seebeck coefficients and conductivities by 4% or less, with a coefficient's size taken as at least 86 μV/K and at most 500.", "A null Seebeck coefficient at one doping is where the Fermi level would lie over 0.5 eV beyond the gap, which wasn't calculated.", "The remaining notes are on the crystal's structure and ground state.", "The crystal lies 15 meV per atom above another structure of this formula, a measured one (COD 9008008) in space group Fddd.", "In r²SCAN+rVV10, a gap as narrow as this crystal's is often half the real one, or less."]}, "run_times": {"this_property": ["r²SCAN single point, 2 runs (10 atoms): 8 s (36 k-points) and 15 s (120 k-points) on 4 vCPUs (AMD EPYC).", "r²SCAN single point with band energies (10 atoms, 80 k-points, bands at 151 k-points): 14 s on 16 vCPUs (AMD EPYC).", "r²SCAN single point with band energies (10 atoms, 80 k-points, bands at 27 k-points): 15 s on 4 vCPUs (AMD EPYC).", "r²SCAN+SOC single point with band energies, 4 runs (10 atoms, 60 k-points): from 35 s (bands at 39 k-points) to 1.7 min (bands at 153 k-points) on 16 vCPUs (Intel Xeon), summing to 4.5 min.", "r²SCAN+SOC single point with band energies, 5 runs (10 atoms, 60 k-points): from 67 s to 2.5 min (both of those: bands at 201 k-points) on 16 vCPUs (Intel Xeon), summing to 9.1 min.", "BoltzTraP2, band interpolation and Boltzmann transport, 4 runs (10 atoms, 10 bands): from 12 s (710 irreducible k-points) to 33 s (1,409 irreducible k-points) on 4 vCPUs (AMD EPYC), summing to 89 s.", "BoltzTraP2, band interpolation and search for valleys (10 atoms, 10 bands, 412 irreducible k-points): 3 s on 4 vCPUs (Intel Xeon).", "Together these used 3.8 vCPU-hours."]}}